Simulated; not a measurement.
{"material": "amorphous Ta₀.₈Zr₀.₂O₂.₄ on Si", "family": "amorphous insulators on silicon, germanium and other cubic channels", "design": {"channel": "Si", "host": "Ta", "guest": "Zr", "share": 0.2, "nitrogen": 0}, "what": "one periodic stack of amorphous Ta₀.₈Zr₀.₂O₂.₄ and Si(001), with two interfaces", "formula": "Ta24Zr6O88Si88", "method": "A stack is periodic, with two abrupt interfaces on Si(001), and has no native oxide, interlayer, hydrogen or fixed charge. The insulator has just enough extra anions to take the electrons of the faces' cut bonds. The insulator was melted and quenched between the faces by the learned potential PET-MAD, with every mass set to 25 u, under restraints that keep the channel whole, its back bonds free of anions, the anions apart and the film unpolarised. Then r²SCAN relaxed it for up to about eight steps at one k-point, with the channel's inner planes held, and lined up the two sides by the potentials at their atoms. The insulator's edges are medians over 6 cells of the glass alone, which PET-MAD quenched and r²SCAN relaxed. They are from PBE0 with 1/ε∞ of exact exchange, in one snapshot of PET-MAD's zero-point and 300 K vibrations. The channel's edges are HSE06's at r²SCAN's lattice, with the valence edge raised as spin–orbit coupling raises r²SCAN's. The code is our DFT code, but for the channel's lattice and spin–orbit shift and the glass's ε∞, which are VASP's.", "check_against_measurements": {"summary": "This method failed its check, against internal photoemission from one group on 12 channels and photoemission from seven groups on silicon. Between channels, a change in the insulator's conduction edge over the channel's valence edge was 0.68 eV off (root mean square), where 0.5 was allowed and predicting no change gives 0.70. A change of insulator was 0.69 eV off for electrons, against 0.64, and 0.87 for holes, against 0.92. Without silica, both were about twice as far off as predicting no change. Against internal photoemission, the conduction edges of insulators other than silica lay 0.5 eV too low on silicon, on average, and 0.5 eV too high on germanium. Barriers for holes were 0.7 eV too high on average, and Al₂O₃'s and HfO₂'s on silicon 0.9 to 2.3 eV too high. Nine of the alloy channels weren't compared, SiGe among them. The channel's gap, which the barrier for electrons subtracts, is unchecked, as are the density, the permittivity and the bonds.", "properties": {}}, "caveats": ["The potential feels no long-range field, and it sets where the ions near the interface end up, and so the interface's dipole. Melting eight pairs again in r²SCAN moved their mean barriers by up to 0.7 eV, and the standard errors leave that out.", "A stack has a gap if r²SCAN gives it over 0.3 eV at its one k-point. The others are averaged in, and the mean is unsound if they are the majority.", "By our own rule, a cell is partly crystallised if its cations' strongest Bragg peak is over half a perfect crystal's. Glassy ones have 0.15 to 0.4 of it, and some lie between.", "The hybrid's gaps of these glasses can miss those of real films by about 2 eV either way. Silica's is 9.9 eV against a measured 8.9 (Afanas'ev and Stesmans, 2000)."], "against_photoemission": "This very pair wasn't compared. In the check's Ta₂O₅ on Si, the barrier for holes is 0.53 eV above one group's measured value. This design may miss by another amount.", "this_stack": {"electron_barrier_ev": 0.843, "hole_barrier_ev": 3.603, "r2scan_gap_at_one_k_point_ev": 0.985}, "mean_of_all_stacks": {"electron_barrier_ev": 0.73, "hole_barrier_ev": 3.716, "percent_with_a_gap": 100.0}, "partly_crystallised": false, "strongest_bragg_peak_of_the_cations": 0.239, "mean_atom_of_the_channel_faces": {"bonds_to_insulator_anions": 2.0, "bonds_to_insulator_cations": 0.0, "bonds_along_the_face": 0.0, "share_with_under_four_bonds": 0.0}, "largest_force_left_ev_angstrom": 0.102, "quench_ps": 13.8, "structure_from_learned_potential": {"lattice_angstrom": [[10.88, 0.0, 0.0], [0.0, 10.88, 0.0], [0.0, 0.0, 30.788]], "sites_fractional": [["Si", 0.9809, 0.9739, 0.442], ["Si", 0.2789, 0.2649, 0.4416], ["Si", 0.026, 0.5363, 0.4421], ["Si", 0.218, 0.7519, 0.4427], ["Si", 0.5195, 0.0464, 0.4419], ["Si", 0.7131, 0.2642, 0.4495], ["Si", 0.463, 0.49, 0.4426], ["Si", 0.7838, 0.7594, 0.4473], ["Si", 0.126, 0.3766, 0.4022], ["Si", 0.3839, 0.1369, 0.3924], ["Si", 0.1156, 0.8786, 0.3929], ["Si", 0.3664, 0.6396, 0.4001], ["Si", 0.6163, 0.3896, 0.3983], ["Si", 0.8677, 0.1365, 0.4067], ["Si", 0.6302, 0.8798, 0.4061], ["Si", 0.8822, 0.6324, 0.3957], ["Si", 0.998, 0.2507, 0.3576], ["Si", 0.2527, 0.0035, 0.3532], ["Si", 0.0007, 0.7509, 0.3498], ["Si", 0.2495, 0.5025, 0.3553], ["Si", 0.5069, 0.2603, 0.3507], ["Si", 0.7516, 0.0042, 0.3577], ["Si", 0.5042, 0.7567, 0.3572], ["Si", 0.752, 0.5042, 0.3545], ["Si", 0.125, 0.125, 0.3092], ["Si", 0.375, 0.375, 0.3092], ["Si", 0.125, 0.625, 0.3092], ["Si", 0.375, 0.875, 0.3092], ["Si", 0.625, 0.125, 0.3092], ["Si", 0.875, 0.375, 0.3092], ["Si", 0.625, 0.625, 0.3092], ["Si", 0.875, 0.875, 0.3092], ["Si", 0.0, 0.0, 0.265], ["Si", 0.25, 0.25, 0.265], ["Si", 0.0, 0.5, 0.265], ["Si", 0.25, 0.75, 0.265], ["Si", 0.5, 0.0, 0.265], ["Si", 0.75, 0.25, 0.265], ["Si", 0.5, 0.5, 0.265], ["Si", 0.75, 0.75, 0.265], ["Si", 0.125, 0.375, 0.2209], ["Si", 0.375, 0.125, 0.2209], ["Si", 0.125, 0.875, 0.2209], ["Si", 0.375, 0.625, 0.2209], ["Si", 0.625, 0.375, 0.2209], ["Si", 0.875, 0.125, 0.2209], ["Si", 0.625, 0.875, 0.2209], ["Si", 0.875, 0.625, 0.2209], ["Si", 0.0, 0.25, 0.1767], ["Si", 0.25, 0.0, 0.1767], ["Si", 0.0, 0.75, 0.1767], ["Si", 0.25, 0.5, 0.1767], ["Si", 0.5, 0.25, 0.1767], ["Si", 0.75, 0.0, 0.1767], ["Si", 0.5, 0.75, 0.1767], ["Si", 0.75, 0.5, 0.1767], ["Si", 0.125, 0.125, 0.1325], ["Si", 0.375, 0.375, 0.1325], ["Si", 0.125, 0.625, 0.1325], ["Si", 0.375, 0.875, 0.1325], ["Si", 0.625, 0.125, 0.1325], ["Si", 0.875, 0.375, 0.1325], ["Si", 0.625, 0.625, 0.1325], ["Si", 0.875, 0.875, 0.1325], ["Si", 0.0026, 0.9968, 0.0867], ["Si", 0.2521, 0.2477, 0.0895], ["Si", 0.9945, 0.504, 0.0899], ["Si", 0.2483, 0.7495, 0.0888], ["Si", 0.5079, 0.997, 0.0904], ["Si", 0.7502, 0.2501, 0.0873], ["Si", 0.5012, 0.4973, 0.0883], ["Si", 0.7541, 0.7492, 0.0872], ["Si", 0.1219, 0.3758, 0.0504], ["Si", 0.3825, 0.1216, 0.0487], ["Si", 0.1269, 0.8704, 0.0416], ["Si", 0.3735, 0.621, 0.0464], ["Si", 0.6214, 0.3746, 0.0421], ["Si", 0.8807, 0.1254, 0.0435], ["Si", 0.6391, 0.8834, 0.0443], ["Si", 0.8737, 0.6232, 0.0415], ["Si", 0.9872, 0.276, 0.0034], ["Si", 0.2889, 0.9737, 0.0061], ["Si", 0.0261, 0.7187, 0.9984], ["Si", 0.2266, 0.508, 0.0053], ["Si", 0.5157, 0.2237, 0.0009], ["Si", 0.7399, 0.0311, 0.9961], ["Si", 0.4904, 0.7681, 0.0099], ["Si", 0.7676, 0.4751, 0.998], ["O", 0.6016, 0.4926, 0.6874], ["Ta", 0.9378, 0.8811, 0.7296], ["Zr", 0.2753, 0.4202, 0.6218], ["Ta", 0.5324, 0.6402, 0.914], ["O", 0.3126, 0.2649, 0.6506], ["O", 0.1488, 0.0506, 0.5556], ["O", 0.8517, 0.7904, 0.7682], ["O", 0.5441, 0.0298, 0.8056], ["O", 0.4912, 0.5472, 0.4911], ["O", 0.3375, 0.979, 0.6446], ["Ta", 0.2504, 0.012, 0.5027], ["Zr", 0.7763, 0.6952, 0.8204], ["O", 0.6737, 0.6264, 0.7689], ["O", 0.3897, 0.868, 0.9924], ["O", 0.9096, 0.768, 0.8608], ["O", 0.0749, 0.9683, 0.87], ["O", 0.6642, 0.6019, 0.8777], ["O", 0.9513, 0.5041, 0.4864], ["O", 0.2106, 0.647, 0.7824], ["Ta", 0.3341, 0.8528, 0.5954], ["O", 0.4363, 0.5015, 0.9179], ["O", 0.8649, 0.6291, 0.5669], ["O", 0.6045, 0.3773, 0.7976], ["O", 0.3604, 0.9666, 0.5533], ["O", 0.7265, 0.5051, 0.948], ["Ta", 0.1875, 0.5377, 0.8342], ["O", 0.9444, 0.1487, 0.5938], ["O", 0.9801, 0.6115, 0.6482], ["O", 0.6596, 0.8188, 0.8413], ["O", 0.2635, 0.0557, 0.9633], ["O", 0.617, 0.1501, 0.4624], ["Ta", 0.432, 0.881, 0.6877], ["O", 0.246, 0.8376, 0.4851], ["O", 0.0515, 0.251, 0.9568], ["O", 0.4313, 0.7968, 0.8068], ["O", 0.2371, 0.56, 0.6647], ["O", 0.2246, 0.2012, 0.9026], ["O", 0.8837, 0.3862, 0.5576], ["Ta", 0.6485, 0.4735, 0.747], ["O", 0.1956, 0.422, 0.884], ["O", 0.8072, 0.0426, 0.8353], ["O", 0.4141, 0.0066, 0.4758], ["O", 0.1582, 0.2266, 0.7314], ["O", 0.8736, 0.37, 0.9938], ["O", 0.8824, 0.8697, 0.4616], ["O", 0.9403, 0.167, 0.8868], ["Ta", 0.0447, 0.9999, 0.5988], ["Ta", 0.6457, 0.5176, 0.6289], ["O", 0.798, 0.015, 0.9481], ["O", 0.7125, 0.6778, 0.6332], ["Ta", 0.8078, 0.5127, 0.5209], ["O", 0.8187, 0.5114, 0.8335], ["O", 0.4549, 0.7717, 0.8917], ["O", 0.7541, 0.6592, 0.4861], ["O", 0.3514, 0.9856, 0.8675], ["O", 0.1409, 0.6696, 0.8725], ["O", 0.7712, 0.405, 0.6289], ["Ta", 0.9297, 0.3152, 0.6104], ["O", 0.7151, 0.2928, 0.8869], ["O", 0.4611, 0.7911, 0.6363], ["O", 0.7373, 0.3676, 0.4878], ["Zr", 0.5214, 0.0943, 0.7483], ["Ta", 0.4295, 0.3737, 0.8027], ["O", 0.0951, 0.0455, 0.6553], ["O", 0.2456, 0.3911, 0.7927], ["O", 0.9749, 0.7597, 0.9502], ["O", 0.4549, 0.5093, 0.7557], ["O", 0.0563, 0.4655, 0.7288], ["O", 0.1659, 0.8457, 0.6036], ["O", 0.8865, 0.8289, 0.6714], ["O", 0.6267, 0.1289, 0.9887], ["Ta", 0.8262, 0.2132, 0.7213], ["Ta", 0.0582, 0.2879, 0.8956], ["O", 0.0907, 0.2344, 0.8302], ["O", 0.2526, 0.1833, 0.4851], ["Ta", 0.8756, 0.7291, 0.6185], ["Ta", 0.2267, 0.0141, 0.9039], ["O", 0.3156, 0.449, 0.5574], ["O", 0.6362, 0.5225, 0.561], ["Ta", 0.3797, 0.6638, 0.776], ["O", 0.0834, 0.0141, 0.4772], ["O", 0.0369, 0.9685, 0.7719], ["Ta", 0.0864, 0.3325, 0.7729], ["O", 0.2687, 0.4158, 0.9672], ["O", 0.3557, 0.0264, 0.7225], ["O", 0.6538, 0.1997, 0.7224], ["O", 0.4556, 0.2596, 0.9538], ["O", 0.8525, 0.0383, 0.7223], ["O", 0.3887, 0.7037, 0.5619], ["O", 0.1297, 0.6128, 0.988], ["Zr", 0.9769, 0.0785, 0.8195], ["O", 0.9329, 0.2251, 0.7727], ["O", 0.4681, 0.4972, 0.6155], ["Zr", 0.7479, 0.1044, 0.8917], ["Ta", 0.0468, 0.7963, 0.8951], ["O", 0.9448, 0.4224, 0.9024], ["Ta", 0.7784, 0.4508, 0.8877], ["Zr", 0.2396, 0.1275, 0.6835], ["O", 0.5641, 0.6971, 0.9707], ["Ta", 0.4536, 0.5501, 0.5511], ["O", 0.9229, 0.8766, 0.5881], ["O", 0.7958, 0.3932, 0.7362], ["O", 0.1924, 0.858, 0.9276], ["O", 0.1294, 0.6371, 0.4578], ["O", 0.9069, 0.2548, 0.6711], ["O", 0.3718, 0.3763, 0.4557], ["Ta", 0.3472, 0.3445, 0.9162], ["O", 0.0751, 0.7563, 0.7173], ["O", 0.0895, 0.3758, 0.6175], ["O", 0.5752, 0.9417, 0.7097], ["O", 0.3744, 0.5487, 0.831], ["Ta", 0.0924, 0.6004, 0.6938], ["O", 0.5884, 0.0161, 0.8929], ["O", 0.4233, 0.3137, 0.8609], ["Ta", 0.5186, 0.9123, 0.8501], ["O", 0.3759, 0.7475, 0.721], ["O", 0.4159, 0.2394, 0.7661], ["O", 0.0422, 0.4729, 0.8137]]}, "structure_after_r2scan": {"lattice_angstrom": [[10.88, 0.0, 0.0], [0.0, 10.88, 0.0], [0.0, 0.0, 30.788]], "sites_fractional": [["Si", 0.9768, 0.9654, 0.4408], ["Si", 0.2741, 0.2545, 0.4394], ["Si", 0.0234, 0.529, 0.439], ["Si", 0.2145, 0.7435, 0.4396], ["Si", 0.5152, 0.0374, 0.4405], ["Si", 0.71, 0.2528, 0.4459], ["Si", 0.4595, 0.4785, 0.4395], ["Si", 0.7808, 0.7511, 0.4447], ["Si", 0.1235, 0.3695, 0.401], ["Si", 0.3809, 0.1283, 0.3912], ["Si", 0.1126, 0.8743, 0.3918], ["Si", 0.3652, 0.6333, 0.3991], ["Si", 0.6142, 0.3823, 0.3966], ["Si", 0.8665, 0.1304, 0.4064], ["Si", 0.6266, 0.8726, 0.406], ["Si", 0.8794, 0.6262, 0.394], ["Si", 0.995, 0.2465, 0.3567], ["Si", 0.2491, 0.9991, 0.3522], ["Si", 0.9976, 0.7472, 0.3489], ["Si", 0.2468, 0.4983, 0.3546], ["Si", 0.5022, 0.2551, 0.3499], ["Si", 0.7488, 0.9998, 0.3577], ["Si", 0.502, 0.7529, 0.3565], ["Si", 0.7487, 0.4997, 0.3533], ["Si", 0.125, 0.125, 0.3092], ["Si", 0.375, 0.375, 0.3092], ["Si", 0.125, 0.625, 0.3092], ["Si", 0.375, 0.875, 0.3092], ["Si", 0.625, 0.125, 0.3092], ["Si", 0.875, 0.375, 0.3092], ["Si", 0.625, 0.625, 0.3092], ["Si", 0.875, 0.875, 0.3092], ["Si", 0.0, 0.0, 0.265], ["Si", 0.25, 0.25, 0.265], ["Si", 0.0, 0.5, 0.265], ["Si", 0.25, 0.75, 0.265], ["Si", 0.5, 0.0, 0.265], ["Si", 0.75, 0.25, 0.265], ["Si", 0.5, 0.5, 0.265], ["Si", 0.75, 0.75, 0.265], ["Si", 0.125, 0.375, 0.2209], ["Si", 0.375, 0.125, 0.2209], ["Si", 0.125, 0.875, 0.2209], ["Si", 0.375, 0.625, 0.2209], ["Si", 0.625, 0.375, 0.2209], ["Si", 0.875, 0.125, 0.2209], ["Si", 0.625, 0.875, 0.2209], ["Si", 0.875, 0.625, 0.2209], ["Si", 0.0, 0.25, 0.1767], ["Si", 0.25, 0.0, 0.1767], ["Si", 0.0, 0.75, 0.1767], ["Si", 0.25, 0.5, 0.1767], ["Si", 0.5, 0.25, 0.1767], ["Si", 0.75, 0.0, 0.1767], ["Si", 0.5, 0.75, 0.1767], ["Si", 0.75, 0.5, 0.1767], ["Si", 0.125, 0.125, 0.1325], ["Si", 0.375, 0.375, 0.1325], ["Si", 0.125, 0.625, 0.1325], ["Si", 0.375, 0.875, 0.1325], ["Si", 0.625, 0.125, 0.1325], ["Si", 0.875, 0.375, 0.1325], ["Si", 0.625, 0.625, 0.1325], ["Si", 0.875, 0.875, 0.1325], ["Si", 0.0033, 0.9967, 0.0865], ["Si", 0.2521, 0.2476, 0.0887], ["Si", 0.9964, 0.503, 0.0888], ["Si", 0.2481, 0.7482, 0.0888], ["Si", 0.5075, 0.998, 0.0901], ["Si", 0.7507, 0.2496, 0.0871], ["Si", 0.5013, 0.4968, 0.0879], ["Si", 0.7546, 0.7488, 0.0868], ["Si", 0.1252, 0.3769, 0.0478], ["Si", 0.381, 0.1196, 0.047], ["Si", 0.1265, 0.8679, 0.0409], ["Si", 0.3733, 0.6209, 0.046], ["Si", 0.6208, 0.3721, 0.0412], ["Si", 0.8821, 0.1266, 0.0427], ["Si", 0.6398, 0.8848, 0.044], ["Si", 0.8736, 0.622, 0.0396], ["Si", 0.9873, 0.2777, 0.002], ["Si", 0.2899, 0.9671, 0.0053], ["Si", 0.0276, 0.717, 0.9965], ["Si", 0.2302, 0.511, 0.0025], ["Si", 0.5182, 0.2183, 1.0], ["Si", 0.7422, 0.0309, 0.9959], ["Si", 0.4914, 0.7678, 0.0106], ["Si", 0.768, 0.4708, 0.9972], ["O", 0.6069, 0.476, 0.6857], ["Ta", 0.9502, 0.8669, 0.7244], ["Zr", 0.2706, 0.3905, 0.6164], ["Ta", 0.5676, 0.6238, 0.9177], ["O", 0.3065, 0.2344, 0.6452], ["O", 0.1472, 0.034, 0.5559], ["O", 0.8688, 0.7715, 0.7625], ["O", 0.5447, 0.0109, 0.8014], ["O", 0.4888, 0.5324, 0.4886], ["O", 0.3223, 0.9505, 0.6428], ["Ta", 0.2461, 0.9999, 0.5012], ["Zr", 0.7929, 0.6813, 0.8166], ["O", 0.6887, 0.6116, 0.765], ["O", 0.3931, 0.8656, 0.9895], ["O", 0.9247, 0.7647, 0.8543], ["O", 0.0898, 0.9571, 0.8663], ["O", 0.7013, 0.6091, 0.8784], ["O", 0.948, 0.4915, 0.483], ["O", 0.2127, 0.6385, 0.7807], ["Ta", 0.3259, 0.8267, 0.5927], ["O", 0.4655, 0.4875, 0.9123], ["O", 0.8653, 0.6104, 0.5633], ["O", 0.6072, 0.3616, 0.795], ["O", 0.3551, 0.9425, 0.5522], ["O", 0.7222, 0.5034, 0.9466], ["Ta", 0.1873, 0.5251, 0.8311], ["O", 0.936, 0.1246, 0.5892], ["O", 0.9767, 0.59, 0.6444], ["O", 0.6721, 0.8065, 0.8301], ["O", 0.2554, 0.043, 0.9616], ["O", 0.6127, 0.1419, 0.4603], ["Ta", 0.4311, 0.8635, 0.6847], ["O", 0.2457, 0.828, 0.4821], ["O", 0.0587, 0.2499, 0.9561], ["O", 0.4328, 0.7824, 0.8069], ["O", 0.2345, 0.5379, 0.656], ["O", 0.2329, 0.1911, 0.9001], ["O", 0.88, 0.3684, 0.5538], ["Ta", 0.6564, 0.4584, 0.7453], ["O", 0.2036, 0.4091, 0.8801], ["O", 0.8177, 0.0385, 0.8332], ["O", 0.4121, 0.9998, 0.476], ["O", 0.1603, 0.212, 0.7273], ["O", 0.8738, 0.3676, 0.9869], ["O", 0.8793, 0.8602, 0.4598], ["O", 0.9549, 0.1515, 0.8859], ["Ta", 0.0379, 0.9756, 0.5962], ["Ta", 0.6426, 0.4929, 0.6262], ["O", 0.8055, 0.0112, 0.9484], ["O", 0.7115, 0.6542, 0.6295], ["Ta", 0.8042, 0.4992, 0.5168], ["O", 0.8177, 0.4891, 0.8294], ["O", 0.4961, 0.7539, 0.8908], ["O", 0.7513, 0.6476, 0.4831], ["O", 0.3718, 0.973, 0.8689], ["O", 0.1409, 0.6519, 0.8706], ["O", 0.761, 0.3742, 0.6237], ["Ta", 0.9247, 0.2909, 0.605], ["O", 0.7253, 0.2856, 0.8864], ["O", 0.4605, 0.7755, 0.6328], ["O", 0.7333, 0.3564, 0.4846], ["Zr", 0.5222, 0.0786, 0.7449], ["Ta", 0.4321, 0.359, 0.7996], ["O", 0.0847, 0.0196, 0.6535], ["O", 0.2479, 0.3793, 0.7882], ["O", 0.978, 0.7587, 0.9474], ["O", 0.4619, 0.4983, 0.754], ["O", 0.0626, 0.4502, 0.724], ["O", 0.1558, 0.8196, 0.5991], ["O", 0.892, 0.8119, 0.6667], ["O", 0.63, 0.1279, 0.9845], ["Ta", 0.8295, 0.1949, 0.7179], ["Ta", 0.0699, 0.2749, 0.8949], ["O", 0.0939, 0.2247, 0.8266], ["O", 0.2448, 0.1714, 0.4825], ["Ta", 0.8719, 0.7095, 0.6148], ["Ta", 0.2388, 0.0021, 0.9018], ["O", 0.3174, 0.4191, 0.5534], ["O", 0.6346, 0.5077, 0.5581], ["Ta", 0.3829, 0.651, 0.7753], ["O", 0.0785, 0.0005, 0.4773], ["O", 0.0451, 0.9582, 0.767], ["Ta", 0.0897, 0.3187, 0.7689], ["O", 0.278, 0.4282, 0.9617], ["O", 0.3567, 0.0103, 0.7189], ["O", 0.6573, 0.1827, 0.7195], ["O", 0.4542, 0.2528, 0.9527], ["O", 0.8571, 0.0204, 0.7175], ["O", 0.3793, 0.6761, 0.5606], ["O", 0.131, 0.6125, 0.9843], ["Zr", 0.9878, 0.0645, 0.8171], ["O", 0.9397, 0.207, 0.7683], ["O", 0.4685, 0.4647, 0.6123], ["Zr", 0.7623, 0.0987, 0.8915], ["Ta", 0.0556, 0.7861, 0.8928], ["O", 0.9585, 0.4151, 0.8986], ["Ta", 0.7923, 0.4421, 0.8859], ["Zr", 0.2328, 0.1031, 0.6805], ["O", 0.5696, 0.6893, 0.9741], ["Ta", 0.4518, 0.5262, 0.5483], ["O", 0.9136, 0.8571, 0.5829], ["O", 0.8017, 0.3755, 0.7333], ["O", 0.2059, 0.8411, 0.9219], ["O", 0.1247, 0.6305, 0.4555], ["O", 0.9066, 0.2363, 0.6671], ["O", 0.369, 0.3647, 0.453], ["Ta", 0.3578, 0.3444, 0.9139], ["O", 0.0873, 0.7419, 0.7095], ["O", 0.0862, 0.3483, 0.6114], ["O", 0.5751, 0.9306, 0.7037], ["O", 0.374, 0.5331, 0.828], ["Ta", 0.0957, 0.583, 0.6877], ["O", 0.6112, 0.9988, 0.8884], ["O", 0.4255, 0.301, 0.8575], ["Ta", 0.5341, 0.895, 0.848], ["O", 0.3804, 0.7304, 0.7192], ["O", 0.4187, 0.2251, 0.7626], ["O", 0.0433, 0.4622, 0.8086]]}, "definitions": "The barrier for holes is the channel's valence edge less the insulator's, and that for electrons is the insulator's conduction edge less the channel's. By our own rule, the glass's valence edge passes over one filled level for every 20 anions, which in oxides usually puts it 0.2 to 0.7 eV under the highest, and with nitrogen can put it further. Its conduction edge passes over up to as many empty levels that are spread over fewer than ten atoms.", "run_times": ["r²SCAN and HSE06 on the channel's crystal in our DFT code (8 atoms): 26 s on 16 vCPUs (Intel Xeon).", "melt, quench and vibrations of the glass with PET-MAD, 6 runs (102 atoms): 1,715 to 2,335 s each on 4 vCPUs (AMD EPYC).", "r²SCAN relaxation of the glass in our DFT code, 6 runs (102 atoms): 155 to 706 s each on 16 vCPUs (AMD EPYC, Intel Xeon).", "levels of the glass in our DFT code, once with HSE06 and twice with dielectric-dependent PBE0, 6 runs (102 atoms): 249 to 494 s each on 16 vCPUs (AMD EPYC, Intel Xeon).", "melt and quench of the insulator on the channel with PET-MAD, 10 runs (206 atoms): 583 to 1,269 s each on 16 vCPUs (AMD EPYC, Intel Xeon).", "r²SCAN relaxation of the stack in our DFT code, 10 runs (206 atoms): 92 to 296 s each on 16 vCPUs (AMD EPYC, Intel Xeon)."]}